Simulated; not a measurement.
{"formula": "CuFe5(PO4)6", "space_group": "R3", "property": "Bader charges", "method": {"name": "r²SCAN+U (U = 3 eV on Cu and 2.5 eV on Fe), with Bader's analysis of the density", "program": "our DFT code", "known_error": "In our tests on over 100 crystals, our DFT code's and VASP's mean charges of an element differed by 0.01 e in the median, and by about 0.3 e at most, in perchlorates, where our DFT code's match a calculation with all the electrons."}, "notes": ["Sites are numbered by element in the order of the structure's list, and are given only where an element's atoms differ by 0.05 e or more.", "A Bader charge is not an oxidation state: in a salt it's usually smaller, and in an alloy it also counts how the atoms share the space.", "Our own script averages the atoms' charges, and gives any maximum of the density on a bond between two like atoms of a non-metal or metalloid to those atoms.", "The remaining notes are on the crystal's structure and ground state.", "In our tests on ten oxides and oxychlorides of divalent Cu, the gap in r²SCAN with a U missed measured ones by 0.4 eV on average, and was from 1.0 too narrow to 0.4 too wide.", "r²SCAN+U can choose the wrong magnetic order, or give one to a crystal that really has none.", "Where Cu is beyond divalent, the gap and the moments can be false: r²SCAN with a U gave both to LaCuO₃, whose films are paramagnetic metals (Wang et al., arXiv:2504.07369, 2025)."], "values": {"mean_charges_e": {"Cu": 1.58, "Fe": 2.05, "P": 3.9, "O": -1.47}, "charges_of_unlike_sites_e": {"O1": -1.47, "O2": -1.43, "O3": -1.42, "O4": -1.48, "O5": -1.49, "O6": -1.49, "O7": -1.48, "O8": -1.48}, "mean_basin_volumes_Å3": {"Cu": 7.8, "Fe": 7.9, "P": 2.8, "O": 14.8}}, "structure": {"cell": {"a": 8.551, "c": 20.085}, "sites": [["Cu", "3a", 0, 0, 0.0021], ["Fe", "3a", 0, 0, 0.1464], ["Fe", "3a", 0, 0, 0.2922], ["Fe", "3a", 0, 0, 0.4998], ["Fe", "3a", 0, 0, 0.6462], ["Fe", "3a", 0, 0, 0.7931], ["P", "9b", -0.0008, 0.7006, 0.3955], ["P", "9b", 0.0379, 0.3701, 0.5644], ["O", "9b", 0.0054, 0.1747, 0.5746], ["O", "9b", 0.0044, 0.204, 0.9614], ["O", "9b", 0.012, 0.8355, 0.0742], ["O", "9b", 0.0095, 0.8054, 0.4577], ["O", "9b", 0.1388, 0.6776, 0.0002], ["O", "9b", 0.1454, 0.4614, 0.5026], ["O", "9b", 0.165, 0.6744, 0.385], ["O", "9b", 0.1683, 0.4855, 0.8849]], "relaxed_in": "r²SCAN+U (U = 3 eV on Cu and 2.5 eV on Fe)", "starting_structure": "a calculated one from the Alexandria database"}, "ground_state": {"method": "r²SCAN+U", "program": "our DFT code", "energy_above_hull_meV_per_atom": 70, "magnetic_order": "ferrimagnetic"}, "run_times": {"this_property": ["Our DFT code, r²SCAN+U single point with Bader charges (36 atoms, 98 k-points, spin-polarised): 84 s on 16 vCPUs (AMD EPYC)."]}}